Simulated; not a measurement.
{"formula": "ZnGa2SeS3", "space_group": "P1", "property": "surface energy and band edges", "of": {"face": "(1 -1 0)", "terminations": ["ZnGaS2, with GaSeS at 1.91 Å beneath it as cut", "GaSeS, with ZnGaS2 at 1.91 Å beneath it as cut"]}, "method": {"name": "r²SCAN on a slab", "program": "dft"}, "notes": ["The cut breaks 2.5 Ga–S (2.29 Å), 2.5 Ga–Se (2.40 Å) and 2.5 Zn–S (2.35 Å) bonds per nm², for the two new faces together.", "The slab's two sides differ, so its energy and stress are their means, and any pair of numbers is in the order of the terminations.", "The slab is bare and stoichiometric. A learned potential (PET-OMat) chose its cut.", "The remaining notes are on the crystal's structure and ground state.", "The gap in r²SCAN is typically 20 to 30% too narrow, by our tests."], "caution": "Some of these results are doubtful; see the notes after them.", "structure": {"cell": {"a": 5.367, "b": 5.395, "c": 6.439, "alpha": 113.85, "beta": 113.92, "gamma": 90.7}, "sites": [["Zn", "1a", 0, 0, 0], ["Ga", "1a", 0.5099, 0.4934, 0.0032], ["Ga", "1a", 0.7643, 0.2554, 0.5097], ["Se", "1a", 0.3805, 0.8648, 0.2775], ["S", "1a", 0.1361, 0.1239, 0.7465], ["S", "1a", 0.6237, 0.6164, 0.7463], ["S", "1a", 0.8846, 0.3821, 0.2589]], "relaxed_in": "r²SCAN", "starting_structure": "a calculated one from the Open Quantum Materials Database", "slab": {"atoms": 42, "thickness_A": 23.0, "surface_cell": {"a": 6.44, "b": 6.52, "gamma": 108.6}}}, "values": {"mean_surface_energy_J_per_m2": null, "ionisation_energy_eV": null, "electron_affinity_eV": null}, "ground_state": {"method": "r²SCAN", "program": "dft", "energy_above_hull_meV_per_atom": 4, "magnetic_order": "none"}, "notes_on_the_results": {"notes": ["As cut, the slab has an electric field inside, from a polar cut or from charge that passes between its sides, and it wasn't relaxed. Another termination of this face needn't have one. Such a field tilts a slab's levels, and makes its energy depend on its thickness. So its figures are unreliable, and none is given as a value."], "on_the_method": {"known_error": "None applies, since it gives no value."}}, "run_times": {"this_property": ["The learned potential PET-OMat, first guess at the structure, which DFT may not use (7 atoms): 8 s on 4 vCPUs (AMD EPYC).", "The learned potential PET-OMat, screening and relaxations of candidate slabs, 6 runs (at most 128 atoms): from 44 s (1 face) to 3.7 min (14 faces) on 16 vCPUs (AMD EPYC), summing to 8.1 min.", "r²SCAN single point, 20 runs: from 19 s (42 atoms, 8 k-points, cell with vacuum) to 2.3 min (42 atoms, 81 k-points, cell with vacuum) on 16 vCPUs (AMD EPYC), summing to 18 min.", "r²SCAN single point, 7 runs: from 10 s (7 atoms, 96 k-points) to 27 s (42 atoms, 3 k-points, cell with vacuum) on 4 vCPUs (AMD EPYC), summing to 96 s.", "r²SCAN relaxation in a fixed cell, 2 runs (6 k-points, cell with vacuum, 7 steps): 35 s (42 atoms) and 58 s (63 atoms) on 16 vCPUs (AMD EPYC).", "r²SCAN single point with band energies (63 atoms, 8 k-points, bands at 22 k-points, cell with vacuum): 2.0 min on 16 vCPUs (AMD EPYC).", "r²SCAN single point with band energies, 2 runs (7 atoms, bands at 1 k-point): 8 s (72 k-points) and 8 s (4×4×4 k-mesh) on 4 vCPUs (AMD EPYC).", "HSE06 single point, 2 runs: 13 s (7 atoms, 72 k-points) and 78 s (42 atoms, 3 k-points, cell with vacuum) on 16 vCPUs (AMD EPYC).", "Together these used 8.6 vCPU-hours.", "These runs were for 7 cuts of its faces together."]}}